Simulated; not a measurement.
{"formula": "PtTeSe4", "space_group": "C2/m", "property": "lattice thermal conductivity", "of": {"temperature_K": 300}, "method": {"name": "harmonic phonons by finite displacements in r²SCAN+rVV10", "program": "Our DFT code for the forces and phonopy 4.13 for the interpolation, with our own scripts for the force constants and sums", "known_error": "In our tests of r²SCAN, 11 of 136 crystals with a measured structure had an imaginary mode, and in 7 crystals whose lowest mode was at 20i to 73i cm⁻¹, VASP's lay within 9 cm⁻¹ of it."}, "notes": ["Wavevectors q are in the reciprocal axes of the conventional cell.", "The values leave out spin–orbit coupling.", "The remaining notes are on the crystal's structure and ground state.", "Without spin–orbit coupling, a narrow gap in r²SCAN+rVV10 of a compound of Sb, Te, Hg or Tl can be too wide as well as too narrow."], "caution": "Some of these results are doubtful; see the notes after them.", "structure": {"cell": {"a": 12.075, "b": 3.797, "c": 6.588, "beta": 101.02}, "sites": [["Pt", "2a", 0, 0, 0], ["Te", "2d", 0, 0.5, 0.5], ["Se", "4i", 0.1329, 0, 0.3474], ["Se", "4i", 0.3791, 0, 0.0923]], "relaxed_in": "r²SCAN+rVV10", "starting_structure": "a calculated one from the Open Quantum Materials Database"}, "values": {"conductivity_W_per_m_K": null}, "ground_state": {"method": "r²SCAN+rVV10", "program": "our DFT code", "energy_above_hull_meV_per_atom": 63, "magnetic_order": "none"}, "notes_on_the_results": {"notes": ["No conductivity was calculated, since the Boltzmann equation needs every phonon to be real.", "With so small a gap the electrons are smeared by 0.15 eV, as a metal's are, which can put some of them across it.", "There are imaginary modes at 1 of the 6 wavevectors that were calculated. The lowest calculated mode is 11i cm⁻¹ at q = (1, 0, 1/2). It has 63% of its kinetic energy on Se and 37% on Te. Te moves furthest. So the crystal would probably distort at 0 K, unless zero-point motion prevents it. Heat can make such a structure stable, which harmonic phonons can't show.", "The remaining notes are on the crystal's structure and ground state.", "The crystal's relaxation began in space group P-1 with 6 atoms in the primitive cell, and ended within 0.03 Å of the higher symmetry of space group C2/m."]}, "run_times": {"this_property": ["Our DFT code, r²SCAN+rVV10 single point, 81 runs: from 9 s (6 atoms, 640 k-points) to 3.2 min (12 atoms, 320 k-points) on 16 vCPUs, summing to 62 min.", "phonopy, phonon spectrum and thermal properties from given force constants (6 atoms): 1 s on 4 vCPUs (Intel Xeon).", "phonopy, phonon density of states from given force constants (6 atoms): 1 s on 4 vCPUs (Intel Xeon).", "Together these used 16 vCPU-hours."]}}